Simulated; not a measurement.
{"formula": "Ba2RuO4", "space_group": "I4/mmm", "property": "electric field gradients and quadrupole couplings", "method": {"name": "r²SCAN", "program": "dft", "known_error": "In our tests on 74 crystals, none a known magnet or with a U, 83 quadrupole couplings lay typically 10% from the measured ones, but small ones can be far off, and in four salts with nearly degenerate d orbitals Fe's Mössbauer splittings were mostly 1.6 to 3 times too large."}, "notes": ["The gradients are for atoms at rest. Vzz is the tensor's principal value of largest size. A coupling is the size of eQVzz/h, for the isotope's tabulated quadrupole moment Q (Stone, IAEA, INDC(NDS)-0833, 2021). A site's number counts its element's sites in the structure's order.", "The gradients are those of the magnetic state, whose order, uneven filling of the orbitals or slight distortion can give a site a gradient or an asymmetry that the structure's symmetry forbids. Where it makes a site's atoms differ, the largest is given. An NQR line leaves out the hyperfine field of that order, which would split it.", "The remaining notes are on the crystal's structure and ground state.", "Without a U, r²SCAN can turn an insulating oxide or halide with moments into a metal.", "r²SCAN can give a metal moments that are too large, or that the real one lacks, and can choose the wrong order."], "caution": "Some of these results are doubtful; see the notes after them.", "structure": {"cell": {"a": 4.002, "c": 13.385}, "sites": [["Ba", "4e", 0, 0, 0.3549], ["Ru", "2a", 0, 0, 0], ["O", "4c", 0, 0.5, 0], ["O", "4e", 0, 0, 0.1531]], "relaxed_in": "r²SCAN", "starting_structure": "a calculated one from the Materials Project"}, "values": {"sites": {"Ba": {"Vzz_1e21_V_per_m2": -0.42, "asymmetry": 0.0, "isotope": "137Ba", "quadrupole_coupling_size_MHz": 2.42, "highest_NQR_line_MHz": 1.21}, "Ru": {"Vzz_1e21_V_per_m2": -6.1, "asymmetry": 0.0, "isotope": "101Ru", "quadrupole_coupling_size_MHz": 67.9, "highest_NQR_line_MHz": 20.4}, "O1": {"Vzz_1e21_V_per_m2": 10.5, "asymmetry": 0.02, "Vzz_axis": "at right angles to c (towards a neighbouring Ru)", "isotope": "17O", "quadrupole_coupling_size_MHz": 6.5, "highest_NQR_line_MHz": 1.95}, "O2": {"Vzz_1e21_V_per_m2": 6.98, "asymmetry": 0.0, "Vzz_axis": "along c (towards a neighbouring Ru)", "isotope": "17O", "quadrupole_coupling_size_MHz": 4.32, "highest_NQR_line_MHz": 1.3}}}, "ground_state": {"method": "r²SCAN", "program": "dft", "energy_above_hull_meV_per_atom": 0, "magnetic_order": "ferromagnetic", "kind_of_order_is_decided_in_this_method": false}, "notes_on_the_results": {"notes": ["By Löwdin's projections, O1's p orbital along the axis of Vzz holds 1.48 electrons, and the two across it 1.71 each on average; O2's p orbital along the axis of Vzz holds 1.54 electrons, and the two across it 1.71 each on average. These counts move charge from anions to cations, so they compare only between sites with like neighbours, and to about 0.03 electron. In our tests such counts followed large changes of a gradient, but not always those of about 10%.", "At Ba and Ru, a coarser mesh of k-points may change the gradient by up to a quarter, or by 0.04 × 10²¹ V/m² where it is small.", "The remaining notes are on the crystal's structure and ground state.", "The magnetic order is undecided, since the lowest states are too close to rank with confidence.", "The ground state leaves out spin–orbit coupling, which is strong on Ru, and can change or remove the moments, and with them the order and any gap."]}, "run_times": {"this_property": ["r²SCAN single point with electric field gradients, 2 runs (7 atoms, spin-polarised): 14 s (1,728 k-points) and 36 s (3,888 k-points) on 16 vCPUs (AMD EPYC).", "r²SCAN single point (7 atoms, 1,600 k-points, spin-polarised): 19 s on 16 vCPUs (AMD EPYC).", "Together these used 18 vCPU-minutes."]}}